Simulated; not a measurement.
{"material": "amorphous SiO₂/largely crystalline HfO₂ with an oxide layer of 50% B and 50% Mg", "family": "dipole layers between amorphous silica and largely crystalline hafnia", "design": {"dopant": "Mg", "codopant": "B", "share": 50}, "added_cations_1e14_per_cm2": {"B": 3.63, "Mg": 3.63}, "method": "Learned potentials made this structure. NEP89 quenched the two films, and PET-MAD relaxed them, and then, with every mass set to 25 u, melted the middle of the stack at 5000 K, held it at 3200 K for 4.5 ps, cooled it to 1400 K in 9 ps and then to 100 K, and relaxed it. r²SCAN at 500 eV (PAW, Γ point, dipole correction) then relaxed it for up to 12 steps, towards 0.12 eV/Å. Atoms tagged 0 stayed where the potentials put them, and those tagged 2 moved as one body. The undoped stacks' and crystalline oxides' values were calculated beforehand in the DFT code, with the same PAW files. A threshold shift is the vacuum step of a blank, which is the same stack with a layer of HfO₂, less this stack's.", "check_against_measurements": "This method missed its check: for six elements, differences between mean shifts were 0.32 V off, where 0.25 was allowed and predicting no change gives 0.44. That supports a large change's direction, and not its size. The other quantities are unchecked.", "limits": "There is no silicon channel, gate metal or fixed charge, and the layer was put at the interface by hand. The potentials have no explicit long-range electrostatics. PET-MAD's energies favour large dipoles more than r²SCAN's do, so it probably exaggerates differences between layers. The slab's free faces can set its gap. The melt's height is fixed by an assumed volume for each oxide, which the added thickness mostly repeats.", "note": "This is one small glass. Its step scatters from glass to glass by 0.6 to 1.2 V, depending on the layer, so only the mean of many is a prediction. A state's shares are as the DFT code divides it among the atoms, and another division would give other shares.", "zero_of_the_shifts": "The blank only adds HfO₂ to HfO₂, which should shift nothing, yet its vacuum step lies 0.26 ± 0.05 V from that of the stack with no layer, for an unknown cause. So the zero of these shifts is unsure by about that much, and those from the blank were mostly more negative than the measured ones. This layer's mean shift is negative from the blank and positive from the stack with no layer, so the calculation doesn't show which way it moves a threshold.", "threshold_shift_of_all_cells_V": {"mean": -0.23, "standard_error": 0.079, "cells": 127, "mean_from_the_stack_with_no_layer": 0.039}, "r2SCAN": {"vacuum_step_hafnia_less_silica_eV": 1.367, "slab_gap_eV": 2.521, "highest_filled_state_shares": {"Si": 0.0, "O": 0.96, "Hf": 0.04, "B": 0.0, "Mg": 0.0}, "lowest_empty_state_shares": {"Si": 0.12, "O": 0.59, "Hf": 0.01, "B": 0.01, "Mg": 0.27}, "threshold_shift_V": -2.786, "largest_force_left_eV_per_angstrom": 0.092, "dopants": {"B": {"effective_coordination_number": 2.87, "oxygen_bond_angstrom": 1.37, "share_of_its_oxygens_on_Si": 0.18, "share_of_its_oxygens_on_Hf": 0.73}, "Mg": {"effective_coordination_number": 4.09, "oxygen_bond_angstrom": 1.992, "share_of_its_oxygens_on_Si": 0.54, "share_of_its_oxygens_on_Hf": 0.46}}, "Si_O_Si_bridges": 43, "oxygens_on_one_Si": 11, "O_O_bonds": 0}, "structure_from_the_learned_potentials": {"cell_angstrom": [10.5, 10.5, 28.0], "elements": "Si O O Si Si Si Si O O Si Si O Si O O O O O O Si O O Si O O O O Si O Si O Si O O O O O O Si O O O Si O Si O Si Si O Si O Si Si O O Si O O O O O O O Si O Si O O O O O O O O O Hf Hf Hf O O O Hf O Hf O Hf O Hf Hf Hf O O O Hf O O Hf Hf O O Hf Hf O O O Hf O O Hf O O Hf O O O O O Hf Hf O O Hf O O Hf O O Hf Hf O O O O O O O O O O O Hf O O O O O B B O O O Mg O Mg O Mg O O B O Mg B", "tags": "000110000011010101110110011001011111011101001111100011011110010010101010121212222212222122112112112121211122111211212122112212222111211211211122111111111111111111", "positions_angstrom": [[0.76, 0.581, 5.772], [4.452, 4.374, 7.938], [8.65, 3.185, 6.661], [4.631, 3.564, 11.925], [9.858, 3.525, 10.224], [4.683, 7.5, 6.472], [5.706, 1.906, 5.865], [0.191, 9.733, 6.479], [2.17, 0.05, 5.12], [8.631, 1.666, 6.072], [6.534, 6.994, 10.41], [4.959, 6.928, 10.146], [9.533, 9.768, 7.622], [0.619, 9.926, 17.298], [4.379, 6.017, 5.859], [0.736, 3.993, 10.911], [1.183, 1.844, 6.698], [9.668, 10.256, 11.737], [8.569, 3.834, 11.206], [9.397, 0.408, 10.293], [5.341, 3.475, 5.6], [5.709, 9.958, 8.964], [8.3, 5.149, 12.115], [3.704, 10.429, 7.375], [3.813, 7.754, 7.828], [3.162, 0.075, 11.736], [9.176, 7.12, 14.839], [9.352, 4.511, 7.265], [2.787, 3.875, 5.961], [6.142, 5.208, 14.229], [4.206, 8.718, 5.481], [2.081, 9.998, 18.081], [2.809, 8.23, 10.476], [7.725, 4.785, 13.654], [7.755, 0.487, 10.364], [0.583, 1.388, 13.04], [7.197, 1.58, 5.322], [7.031, 8.484, 10.777], [3.278, 4.356, 9.087], [7.052, 5.985, 11.531], [8.646, 0.603, 7.315], [4.08, 4.157, 10.506], [1.56, 3.396, 6.909], [2.054, 3.38, 8.454], [3.568, 7.265, 9.39], [5.167, 4.538, 13.071], [0.265, 10.228, 12.935], [4.349, 1.143, 11.388], [6.086, 6.828, 14.255], [7.62, 7.162, 7.62], [9.89, 1.242, 5.079], [4.726, 0.668, 8.405], [6.507, 9.934, 10.357], [3.423, 2.456, 12.225], [8.622, 8.436, 7.617], [2.869, 9.006, 11.968], [7.273, 6.597, 9.062], [4.159, 1.378, 9.742], [5.472, 0.837, 17.243], [9.582, 4.357, 8.861], [0.354, 4.46, 6.63], [1.308, 9.088, 12.454], [4.675, 0.869, 5.145], [4.265, 4.461, 6.314], [10.03, 9.954, 9.156], [3.661, 10.243, 5.75], [2.659, 5.883, 9.326], [8.454, 5.859, 7.036], [10.282, 9.861, 14.405], [5.608, 1.663, 7.482], [5.688, 2.309, 11.749], [6.298, 7.531, 6.733], [0.964, 3.134, 17.944], [6.452, 1.579, 22.919], [4.922, 8.438, 19.287], [5.014, 1.578, 21.393], [9.672, 5.151, 14.74], [10.27, 5.073, 21.389], [6.126, 10.326, 21.106], [8.897, 5.072, 22.857], [3.601, 6.833, 20.913], [10.264, 1.577, 21.39], [10.22, 5.183, 19.185], [5.012, 8.579, 21.399], [3.599, 10.331, 20.91], [7.6, 10.326, 22.491], [8.859, 3.317, 20.906], [3.513, 6.934, 18.846], [7.602, 6.825, 22.491], [7.603, 3.322, 22.489], [6.917, 2.537, 18.279], [3.411, 10.242, 17.06], [3.641, 8.583, 22.871], [0.838, 5.023, 17.478], [5.004, 5.347, 19.186], [8.852, 6.827, 20.906], [5.916, 9.068, 17.744], [9.201, 10.379, 18.483], [1.2, 8.578, 22.918], [9.766, 8.553, 19.251], [2.35, 6.827, 22.495], [6.126, 5.531, 17.595], [6.135, 3.326, 21.098], [9.787, 1.594, 19.322], [7.297, 10.051, 18.617], [2.742, 2.698, 18.829], [0.886, 3.325, 21.098], [6.458, 5.074, 22.919], [8.884, 3.021, 18.196], [2.065, 8.174, 15.5], [9.47, 4.274, 16.45], [2.351, 3.325, 22.492], [3.503, 2.177, 17.034], [10.33, 6.878, 17.234], [0.879, 6.827, 21.105], [3.744, 8.294, 13.094], [0.877, 10.328, 21.104], [8.934, 6.76, 18.781], [2.347, 10.328, 22.495], [8.893, 8.577, 22.861], [7.156, 7.333, 17.675], [3.959, 7.738, 15.086], [3.642, 1.578, 22.867], [3.608, 3.324, 20.91], [0.143, 8.43, 15.942], [6.127, 6.828, 21.107], [1.206, 5.075, 22.918], [10.264, 8.578, 21.391], [5.019, 5.075, 21.394], [5.597, 10.473, 11.581], [8.735, 1.75, 13.669], [8.951, 1.428, 16.96], [8.849, 10.328, 20.904], [2.573, 5.18, 18.353], [4.828, 1.863, 19.245], [6.453, 8.576, 22.921], [2.282, 8.504, 18.658], [4.557, 7.036, 17.07], [1.2, 1.581, 22.919], [2.093, 0.859, 18.961], [7.437, 8.371, 14.922], [1.17, 5.34, 15.249], [3.646, 5.076, 22.863], [8.893, 1.572, 22.864], [5.63, 8.941, 15.693], [2.08, 5.06, 13.046], [5.824, 1.782, 18.313], [2.277, 5.414, 14.361], [7.485, 9.954, 13.868], [9.916, 1.91, 10.067], [10.382, 3.487, 13.663], [0.958, 5.772, 11.651], [9.679, 5.91, 12.416], [7.238, 0.943, 12.623], [6.091, 4.664, 15.731], [1.581, 3.153, 12.534], [8.639, 9.253, 16.347], [7.824, 4.986, 18.424], [4.081, 0.961, 17.054], [3.463, 5.829, 14.821], [8.739, 0.492, 15.272], [9.971, 2.217, 13.493]]}, "structure_after_r2SCAN": {"cell_angstrom": [10.5, 10.5, 28.0], "elements": "Si O O Si Si Si Si O O Si Si O Si O O O O O O Si O O Si O O O O Si O Si O Si O O O O O O Si O O O Si O Si O Si Si O Si O Si Si O O Si O O O O O O O Si O Si O O O O O O O O O Hf Hf Hf O O O Hf O Hf O Hf O Hf Hf Hf O O O Hf O O Hf Hf O O Hf Hf O O O Hf O O Hf O O Hf O O O O O Hf Hf O O Hf O O Hf O O Hf Hf O O O O O O O O O O O Hf O O O O O B B O O O Mg O Mg O Mg O O B O Mg B", "tags": "000110000011010101110110011001011111011101001111100011011110010010101010121212222212222122112112112121211122111211212122112212222111211211211122111111111111111111", "positions_angstrom": [[0.76, 0.581, 5.772], [4.452, 4.374, 7.938], [8.65, 3.185, 6.661], [4.473, 3.555, 11.915], [9.754, 3.496, 10.219], [4.683, 7.5, 6.472], [5.706, 1.906, 5.865], [0.191, 9.733, 6.479], [2.17, 0.05, 5.12], [8.631, 1.666, 6.072], [6.431, 7.003, 10.388], [4.859, 6.972, 10.137], [9.533, 9.768, 7.622], [0.359, 10.026, 17.191], [4.379, 6.017, 5.859], [0.615, 3.961, 10.92], [1.183, 1.844, 6.698], [9.444, 10.252, 11.688], [8.419, 3.797, 11.134], [9.294, 0.398, 10.229], [5.341, 3.475, 5.6], [5.611, 9.901, 8.96], [8.096, 5.091, 12.056], [3.704, 10.429, 7.375], [3.813, 7.754, 7.828], [3.118, 0.049, 11.677], [8.883, 7.152, 14.767], [9.352, 4.511, 7.265], [2.787, 3.875, 5.961], [5.935, 5.185, 14.184], [4.206, 8.718, 5.481], [1.739, 10.081, 18.09], [2.654, 8.281, 10.328], [7.499, 4.73, 13.58], [7.676, 0.448, 10.104], [0.389, 1.39, 12.961], [7.197, 1.58, 5.322], [6.962, 8.472, 10.788], [3.254, 4.371, 9.066], [6.853, 5.912, 11.46], [8.646, 0.603, 7.315], [4.019, 4.168, 10.48], [1.56, 3.396, 6.909], [2.054, 3.38, 8.454], [3.483, 7.279, 9.357], [4.938, 4.573, 13.031], [0.07, 10.237, 12.863], [4.266, 1.146, 11.353], [5.899, 6.796, 14.254], [7.62, 7.162, 7.62], [9.89, 1.242, 5.079], [4.726, 0.668, 8.405], [6.455, 9.918, 10.331], [3.268, 2.44, 12.145], [8.622, 8.436, 7.617], [2.696, 9.005, 11.841], [7.212, 6.623, 9.05], [4.135, 1.402, 9.707], [5.092, 1.06, 16.974], [9.582, 4.357, 8.861], [0.354, 4.46, 6.63], [1.139, 9.164, 12.298], [4.675, 0.869, 5.145], [4.265, 4.461, 6.314], [10.045, 9.951, 9.142], [3.661, 10.243, 5.75], [2.613, 5.885, 9.242], [8.454, 5.859, 7.036], [10.088, 9.85, 14.317], [5.608, 1.663, 7.482], [5.549, 2.31, 11.8], [6.298, 7.531, 6.733], [0.52, 3.159, 17.824], [6.006, 1.595, 22.739], [4.536, 8.408, 19.127], [4.568, 1.594, 21.213], [9.409, 5.203, 14.655], [9.823, 5.09, 21.209], [5.68, 10.343, 20.926], [8.45, 5.088, 22.677], [3.154, 6.85, 20.733], [9.818, 1.594, 21.21], [9.765, 5.202, 19.019], [4.565, 8.595, 21.218], [3.152, 10.347, 20.73], [7.153, 10.342, 22.311], [8.412, 3.334, 20.725], [3.1, 6.95, 18.703], [7.156, 6.842, 22.311], [7.156, 3.339, 22.309], [6.54, 2.628, 18.169], [3.161, 10.307, 17.152], [3.194, 8.599, 22.691], [0.45, 5.037, 17.376], [4.607, 5.397, 18.982], [8.406, 6.844, 20.726], [5.303, 9.263, 17.571], [8.739, 10.407, 18.335], [0.754, 8.594, 22.738], [9.347, 8.6, 19.07], [1.903, 6.844, 22.315], [5.721, 5.647, 17.397], [5.689, 3.342, 20.918], [9.364, 1.611, 19.163], [6.812, 10.115, 18.349], [2.316, 2.797, 18.712], [0.439, 3.342, 20.918], [6.011, 5.09, 22.738], [8.502, 3.08, 18.098], [1.83, 8.246, 15.344], [9.106, 4.344, 16.328], [1.905, 3.342, 22.312], [2.994, 2.233, 16.868], [10.034, 6.913, 17.125], [0.432, 6.844, 20.925], [3.518, 8.177, 12.912], [0.43, 10.345, 20.924], [8.534, 6.819, 18.594], [1.901, 10.345, 22.315], [8.446, 8.594, 22.681], [6.786, 7.466, 17.26], [3.686, 7.735, 14.941], [3.196, 1.594, 22.687], [3.161, 3.34, 20.729], [-0.073, 8.494, 15.912], [5.681, 6.845, 20.927], [0.759, 5.091, 22.738], [9.817, 8.595, 21.211], [4.572, 5.091, 21.214], [5.562, 10.498, 11.546], [8.541, 1.73, 13.592], [8.564, 1.512, 16.834], [8.402, 10.345, 20.724], [2.172, 5.157, 18.269], [4.411, 1.899, 19.032], [6.006, 8.593, 22.741], [1.893, 8.555, 18.588], [4.156, 7.12, 16.932], [0.753, 1.597, 22.739], [1.692, 0.964, 18.914], [7.168, 8.335, 15.096], [0.897, 5.366, 15.186], [3.2, 5.093, 22.683], [8.446, 1.589, 22.684], [5.223, 9.009, 15.531], [1.884, 5.007, 13.033], [5.438, 1.902, 18.122], [2.036, 5.394, 14.345], [7.242, 9.94, 14.006], [9.826, 1.895, 10.006], [10.167, 3.489, 13.613], [0.745, 5.723, 11.688], [9.449, 5.897, 12.351], [6.955, 0.916, 12.802], [5.803, 4.578, 15.646], [1.423, 3.109, 12.556], [8.502, 9.317, 16.344], [7.391, 5.127, 18.248], [3.688, 1.097, 16.956], [3.215, 5.801, 14.81], [8.536, 0.489, 15.212], [9.767, 2.221, 13.428]]}, "run_times": ["melt and quench of 2 cells with the learned potential PET-MAD, 64 runs (162 atoms): 2,674 to 4,575 s each on 4 vCPUs (AMD EPYC, Intel Xeon).", "r²SCAN relaxation, 128 runs (162 atoms): 99 to 1,332 s each on 16 vCPUs (AMD EPYC, Intel Xeon).", "HSE06 single point, 4 runs (162 atoms): 365 to 832 s each on 16 vCPUs (AMD EPYC, Intel Xeon)."]}